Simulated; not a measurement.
{"formula": "C14H14F3NO2", "space_group": "P-1", "property": "electric field gradients and quadrupole couplings", "method": {"name": "r²SCAN+rVV10", "program": "dft", "known_error": "In our tests on 74 crystals, 83 quadrupole couplings of various elements lay typically 10% from the measured ones, and within 25% four times in five, though small ones can be far off."}, "notes": ["The gradients are for atoms at rest. Vzz is the tensor's principal value of largest size. A coupling is the size of eQVzz/h, for the isotope's tabulated quadrupole moment Q (Stone, IAEA, INDC(NDS)-0833, 2021). A site's number counts its element's sites in the structure's order.", "Our tests had no ²H, and no ¹⁴N in a molecule. Where water or a CH₃, NH₃ or NH₄ group turns, a measured coupling is an average, and can be far smaller.", "The remaining notes are on the crystal's structure and ground state.", "In a crystal of molecules, the gap in r²SCAN+rVV10 was typically 35 to 45% narrower than by G₀W₀ in our tests."], "caution": "Some of these results are doubtful; see the notes after them.", "structure": {"cell": {"a": 6.326, "b": 7.562, "c": 13.859, "alpha": 95.72, "beta": 93.47, "gamma": 112.64}, "sites": [["C", "2i", 0.007, 0.206, 0.1817], ["C", "2i", 0.0598, 0.3338, 0.099], ["C", "2i", 0.0819, 0.762, 0.5571], ["C", "2i", 0.0768, 0.0072, 0.8601], ["C", "2i", 0.0975, 0.1473, 0.7835], ["C", "2i", 0.1172, 0.8176, 0.465], ["C", "2i", 0.1876, 0.628, 0.7031], ["C", "2i", 0.2298, 0.6922, 0.6038], ["C", "2i", 0.2991, 0.8034, 0.4177], ["C", "2i", 0.3425, 0.0852, 0.8749], ["C", "2i", 0.3554, 0.2583, 0.8208], ["C", "2i", 0.3939, 0.9361, 0.8114], ["C", "2i", 0.4121, 0.6787, 0.5566], ["C", "2i", 0.446, 0.7333, 0.4638], ["H", "2i", -0.014, 0.226, 0.7889], ["H", "2i", -0.011, 0.0317, 0.9218], ["H", "2i", 0.0021, 0.8734, 0.4303], ["H", "2i", 0.0169, 0.5129, 0.6995], ["H", "2i", 0.0618, 0.2292, 0.4068], ["H", "2i", 0.0706, 0.0722, 0.7096], ["H", "2i", 0.2904, 0.199, 0.2401], ["H", "2i", 0.3147, 0.5722, 0.7275], ["H", "2i", 0.3278, 0.8506, 0.3465], ["H", "2i", 0.3853, 0.3856, 0.8728], ["H", "2i", 0.4345, 0.1161, 0.9477], ["H", "2i", 0.4101, 0.2769, 0.5717], ["H", "2i", 0.4796, 0.2984, 0.7673], ["H", "2i", 0.4715, 0.3746, 0.4076], ["O", "2i", 0.1976, 0.2777, 0.2508], ["O", "2i", 0.4129, 0.048, 0.2084], ["N", "2i", 0.196, 0.7842, 0.7766], ["F", "2i", 0.1054, 0.5192, 0.1314], ["F", "2i", 0.1197, 0.7267, 0.9712], ["F", "2i", 0.2429, 0.3285, 0.0562]], "relaxed_in": "r²SCAN+rVV10", "starting_structure": "a measured one from the Crystallography Open Database"}, "values": {"sites": {"C1": {"Vzz_1e21_V_per_m2": -2.5, "asymmetry": 0.61}, "C2": {"Vzz_1e21_V_per_m2": -4.63, "asymmetry": 0.03}, "C3": {"Vzz_1e21_V_per_m2": 2.92, "asymmetry": 0.1}, "C4": {"Vzz_1e21_V_per_m2": 0.97, "asymmetry": 0.71}, "C5": {"Vzz_1e21_V_per_m2": -1.12, "asymmetry": 0.88}, "C6": {"Vzz_1e21_V_per_m2": 2.91, "asymmetry": 0.2}, "C7": {"Vzz_1e21_V_per_m2": 3.38, "asymmetry": 0.35}, "C8": {"Vzz_1e21_V_per_m2": 2.47, "asymmetry": 0.64}, "C9": {"Vzz_1e21_V_per_m2": 2.99, "asymmetry": 0.1}, "C10": {"Vzz_1e21_V_per_m2": 0.58, "asymmetry": 0.74}, "C11": {"Vzz_1e21_V_per_m2": 1.09, "asymmetry": 0.86}, "C12": {"Vzz_1e21_V_per_m2": 3.63, "asymmetry": 0.59}, "C13": {"Vzz_1e21_V_per_m2": 2.85, "asymmetry": 0.14}, "C14": {"Vzz_1e21_V_per_m2": 2.88, "asymmetry": 0.21}, "H1": {"Vzz_1e21_V_per_m2": 2.86, "asymmetry": 0.01, "isotope": "2H", "quadrupole_coupling_size_MHz": 0.198, "highest_NQR_line_MHz": 0.149}, "H2": {"Vzz_1e21_V_per_m2": 2.83, "asymmetry": 0.04, "isotope": "2H", "quadrupole_coupling_size_MHz": 0.195, "highest_NQR_line_MHz": 0.148}, "H3": {"Vzz_1e21_V_per_m2": 2.92, "asymmetry": 0.06, "isotope": "2H", "quadrupole_coupling_size_MHz": 0.202, "highest_NQR_line_MHz": 0.154}, "H4": {"Vzz_1e21_V_per_m2": 2.69, "asymmetry": 0.07, "isotope": "2H", "quadrupole_coupling_size_MHz": 0.186, "highest_NQR_line_MHz": 0.143}, "H5": {"Vzz_1e21_V_per_m2": 2.83, "asymmetry": 0.05, "isotope": "2H", "quadrupole_coupling_size_MHz": 0.195, "highest_NQR_line_MHz": 0.149}, "H6": {"Vzz_1e21_V_per_m2": 2.8, "asymmetry": 0.02, "isotope": "2H", "quadrupole_coupling_size_MHz": 0.193, "highest_NQR_line_MHz": 0.146}, "H7": {"Vzz_1e21_V_per_m2": 2.92, "asymmetry": 0.19, "isotope": "2H", "quadrupole_coupling_size_MHz": 0.202, "highest_NQR_line_MHz": 0.161}, "H8": {"Vzz_1e21_V_per_m2": 2.68, "asymmetry": 0.06, "isotope": "2H", "quadrupole_coupling_size_MHz": 0.185, "highest_NQR_line_MHz": 0.142}, "H9": {"Vzz_1e21_V_per_m2": 2.83, "asymmetry": 0.07, "isotope": "2H", "quadrupole_coupling_size_MHz": 0.196, "highest_NQR_line_MHz": 0.15}, "H10": {"Vzz_1e21_V_per_m2": 2.8, "asymmetry": 0.01, "isotope": "2H", "quadrupole_coupling_size_MHz": 0.194, "highest_NQR_line_MHz": 0.146}, "H11": {"Vzz_1e21_V_per_m2": 2.79, "asymmetry": 0.01, "isotope": "2H", "quadrupole_coupling_size_MHz": 0.193, "highest_NQR_line_MHz": 0.145}, "H12": {"Vzz_1e21_V_per_m2": 2.9, "asymmetry": 0.06, "isotope": "2H", "quadrupole_coupling_size_MHz": 0.201, "highest_NQR_line_MHz": 0.153}, "H13": {"Vzz_1e21_V_per_m2": 2.78, "asymmetry": 0.01, "isotope": "2H", "quadrupole_coupling_size_MHz": 0.192, "highest_NQR_line_MHz": 0.144}, "H14": {"Vzz_1e21_V_per_m2": 2.83, "asymmetry": 0.07, "isotope": "2H", "quadrupole_coupling_size_MHz": 0.196, "highest_NQR_line_MHz": 0.15}, "O1": {"Vzz_1e21_V_per_m2": 16.6, "asymmetry": 0.91, "isotope": "17O", "quadrupole_coupling_size_MHz": 10.3, "highest_NQR_line_MHz": 2.76}, "O2": {"Vzz_1e21_V_per_m2": -13.5, "asymmetry": 0.43, "isotope": "17O", "quadrupole_coupling_size_MHz": 8.39, "highest_NQR_line_MHz": 2.43}, "N": {"Vzz_1e21_V_per_m2": -8.3, "asymmetry": 0.17, "Vzz_axis": "at 90° to its shortest bond (to C)", "isotope": "14N", "quadrupole_coupling_size_MHz": 4.1, "highest_NQR_line_MHz": 3.25}, "F1": {"Vzz_1e21_V_per_m2": 27.2, "asymmetry": 0.03}, "F2": {"Vzz_1e21_V_per_m2": 26.9, "asymmetry": 0.04}, "F3": {"Vzz_1e21_V_per_m2": 27.0, "asymmetry": 0.01}}}, "ground_state": {"method": "r²SCAN+rVV10", "program": "dft", "energy_above_hull_meV_per_atom": 247, "magnetic_order": "none"}, "notes_on_the_results": {"notes": ["By Löwdin's projections, N's p orbital along the axis of Vzz holds 1.58 electrons, and the two across it 1.18 each on average. These counts move charge from anions to cations, so they compare only between sites with like neighbours, and to about 0.03 electron. In our tests such counts followed large changes of a gradient, but not always those of about 10%.", "Where the asymmetry is near 1, Vzz's sign and axis say little.", "The remaining notes are on the crystal's structure and ground state.", "Its volume ends 6% smaller than in the measured structure from which it began. The calculation leaves out thermal and zero-point expansion."]}, "run_times": {"this_property": ["r²SCAN+rVV10 single point with electric field gradients (68 atoms, 72 k-points): 23 s on 16 vCPUs (AMD EPYC).", "r²SCAN+rVV10 single point (68 atoms, 72 k-points): 1.7 min on 16 vCPUs (Intel Xeon).", "Together these used 34 vCPU-minutes."]}}